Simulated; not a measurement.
{"formula": "FeRu2Rh9", "space_group": "P4/mmm", "property": "plasma frequency and Fermi velocity", "method": {"name": "r²SCAN", "program": "The DFT code and BoltzTraP2 26.3.1", "known_error": "In our tests on 28 metals, its plasma frequencies missed the measured ones by 13% in the median and were mostly too high, most of all in the magnets Fe and FeSn, at 1.7 and 2.6 times the measured."}, "notes": ["The sums over the Fermi surface are at 300 K, without spin–orbit coupling. The plasma frequency is Drude's, unscreened. All electrons are taken to have one mean free path λ, which isn't calculated. Correlations that make electrons heavier are left out.", "These are the figures of the magnetic order that is given, and can change much with that order.", "The remaining notes are on the crystal's structure and ground state.", "r²SCAN puts the magnetic metals Cr, Fe and Co too low in energy beside many of their compounds, so one that has been made can seem unstable, most of all where that element is among its competing phases.", "r²SCAN can give a metal moments that are too large, or that the real one lacks, and can choose the wrong order."], "caution": "Some of these results are doubtful; see the notes after them.", "values": {"plasma_frequency_eV": 4.58, "rms_fermi_velocity_1e5_m_per_s": 3.35, "resistivity_times_mean_free_path_1e-16_ohm_m2": 8.66, "lowest_plasma_frequency_eV": 3.62, "highest_plasma_frequency_eV": 4.99, "resistivity_times_mean_free_path_along_best_axis_1e-16_ohm_m2": 7.43, "resistivity_times_mean_free_path_along_worst_axis_1e-16_ohm_m2": 13.0}, "structure": {"cell": {"a": 3.784, "c": 11.403}, "sites": [["Fe", "1a", 0, 0, 0], ["Ru", "2g", 0, 0, 0.3303], ["Rh", "1c", 0.5, 0.5, 0], ["Rh", "2e", 0, 0.5, 0.5], ["Rh", "2h", 0.5, 0.5, 0.3346], ["Rh", "4i", 0, 0.5, 0.1675]], "relaxed_in": "r²SCAN", "starting_structure": "a calculated one from the Alexandria database"}, "ground_state": {"method": "r²SCAN", "program": "dft", "energy_above_hull_meV_per_atom": 33, "magnetic_order": "antiferromagnetic"}, "notes_on_the_results": {"notes": ["The plasma frequency is 4.99 eV in the ab plane and 3.62 along c, with a root mean square of 4.58. On their own k-mesh, these sums have 0.97 states per eV and atom at the Fermi level.", "The resistivity times λ is 7.43 × 10⁻¹⁶ Ω m² in the ab plane and 13.0 along c, with a harmonic mean of 8.66.", "A check of the slopes at some points suggests that the interpolation makes the plasma frequency about 6% too low."]}, "run_times": {"this_property": ["r²SCAN single point with band energies, 106 runs (24 atoms, 270 k-points, spin-polarised): from 45 s (bands at 50 k-points) to 4.8 min (bands at 213 k-points) on 16 vCPUs, summing to 5.1 h.", "BoltzTraP2, band interpolation and Boltzmann transport, 5 runs (24 atoms, 46 bands): from 7 s (50 irreducible k-points) to 36 s (2,025 irreducible k-points) on 4 vCPUs (AMD EPYC), summing to 67 s.", "BoltzTraP2, band interpolation and Boltzmann transport, 2 runs (24 atoms, 46 bands): 2.0 min (5,325 irreducible k-points) and 9.0 min (11,088 irreducible k-points) on 32 vCPUs (AMD EPYC).", "Together these used 87 vCPU-hours."]}}